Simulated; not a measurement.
{"formula": "Y2MgAu4Zn3", "space_group": "P-4m2", "property": "relaxed structure and formation energy", "method": {"name": "r²SCAN", "program": "our DFT code", "known_error": "On alloys and other crystals with few anions or none in our tests, it missed measured formation enthalpies by 0.05 eV per atom and volumes by 1.5% on average. Its competing phases and elements may have used any of our builds. Put on one zero, their energies agreed within 0.13 meV per atom in nine of ten, but about one magnetic run in fifty ended in another state."}, "notes": ["A learned potential took the relaxation's first steps, and DFT finished it. No distortion of lower symmetry was looked for, except any that an order of spins or orbitals brings, so the crystal may be unstable against one.", "The values with spin–orbit coupling rest on a further run, with no atom moved. All the others leave it out. In our tests on six compounds, our DFT code and VASP differed by 0.01 eV per atom on average in the coupling's effect on the formation energy.", "The hull is built from a list of measured and predicted phases of these elements, in the same method. Most of those were relaxed by a learned potential and then loosely by DFT, which in a few left the potential's cell as it was.", "In our tests the cohesive energies of 22 transition metals missed by 0.4 eV per atom on average, and a compound carries its elements' errors in proportion.", "The states at the Fermi level are averaged over about 0.1 eV.", "A label such as Au1 counts that element's sites, in the structure's order.", "The formation energy is relative to hcp Y (ferromagnetic in r²SCAN, unlike the real metal; the moments lower that metal by about 40 meV per Y atom), hcp Mg, fcc Au and hcp Zn.", "Our list of phases has no other structure of this formula, so none was compared."], "structure": {"cell": {"a": 4.127, "c": 11.576}, "sites": [["Y", "2g", 0, 0.5, 0.259], ["Mg", "1a", 0, 0, 0], ["Au", "1c", 0.5, 0.5, 0.5], ["Au", "1d", 0, 0, 0.5], ["Au", "2g", 0, 0.5, 0.8505], ["Zn", "1b", 0.5, 0.5, 0], ["Zn", "2g", 0, 0.5, 0.6344]], "relaxed_in": "r²SCAN", "before_relaxation": {"source": "a calculated one from the Alexandria database", "space_group": "P-4m2", "cell": {"a": 4.118, "c": 11.943}, "sites": [["Y", "2g", 0, 0.5, 0.264], ["Mg", "1a", 0, 0, 0], ["Au", "1c", 0.5, 0.5, 0.5], ["Au", "1d", 0, 0, 0.5], ["Au", "2g", 0, 0.5, 0.8495], ["Zn", "1b", 0.5, 0.5, 0], ["Zn", "2g", 0, 0.5, 0.6368]]}}, "values": {"formation_energy_eV_per_atom": -0.582, "energy_above_hull_meV_per_atom": 77, "cohesive_energy_eV_per_atom": 3.39, "band_gap_eV": 0.0, "states_at_fermi_level_per_eV_per_atom": 0.45, "unenhanced_sommerfeld_coefficient_mJ_per_K2_per_mol_of_atoms": 1.07, "density_g_per_cm3": 9.99, "volume_Å3_per_atom": 19.71, "magnetic_order": "none", "formation_energy_with_spin_orbit_eV_per_atom": -0.606, "band_gap_with_spin_orbit_eV": 0.0, "states_at_fermi_level_with_spin_orbit_per_eV_per_atom": 0.43, "dimensions_of_bonding": 3, "is_polar": false, "nearest_neighbours_Å": {"Au–Zn": 2.5, "Mg–Au": 2.69, "Y–Zn": 3.17}, "neighbours": {"Y": "6 Zn (4 at 3.17 and 2 at 3.64 Å), 8 Au (4 at 3.18 and 4 at 3.47 Å) and 2 Mg at 3.64 Å", "Mg": "4 Au at 2.69 Å, 4 Zn at 2.92 Å and 4 Y at 3.64 Å", "Au1 and Au2": "4 Zn at 2.58 Å, 4 Au at 2.92 Å and 4 Y at 3.47 Å [distorted cuboctahedron]", "Au3": "3 Zn (1 at 2.50 and 2 at 2.69 Å), 2 Mg at 2.69 Å and 4 Y at 3.18 Å", "Zn1": "4 Au at 2.69 Å, 4 Mg at 2.92 Å and 4 Y at 3.64 Å", "Zn2": "5 Au (1 at 2.50 and 4 at 2.58 Å) and 4 Y at 3.17 Å"}, "lowest_mixture_of_other_formulas": [{"formula": "Y3Au4Zn7", "space_group": "C2/m", "share_of_atoms": 0.573, "formation_energy_eV_per_atom": -0.577, "structure_is_from": "Alexandria"}, {"formula": "Y4Mg3Au10", "space_group": "Cmce", "share_of_atoms": 0.309, "formation_energy_eV_per_atom": -0.835, "structure_is_by_analogy": true}, {"formula": "MgAu", "space_group": "Pm-3m", "share_of_atoms": 0.091, "formation_energy_eV_per_atom": -0.61, "structure_is_from": "the Materials Project"}, {"formula": "YAu2Zn3", "space_group": "P6/mmm", "share_of_atoms": 0.027, "formation_energy_eV_per_atom": -0.538, "structure_is_from": "OQMD"}], "energy_above_that_mixture_meV_per_atom": 77}, "notes_on_the_results": {"notes": ["No lower state came from starting with parallel or opposed spins."]}, "run_times": {"relaxation_and_ground_state": ["The learned potential PET-MAD, first guess at the structure, which DFT may not use (10 atoms): 13 s on 4 vCPUs (AMD EPYC).", "Our DFT code, r²SCAN single point, 9 runs (10 atoms): from 16 s (243 k-points, light settings) to 44 s (243 k-points, spin-polarised, light settings) on 4 vCPUs (Intel Xeon), summing to 4.6 min.", "Our DFT code, r²SCAN single point, 4 runs (20 atoms, spin-polarised, light settings): from 13 s (98 k-points) to 40 s (108 k-points) on 16 vCPUs, summing to 90 s.", "Our DFT code, r²SCAN relaxation (10 atoms, 196 k-points, 4 steps): 51 s on 4 vCPUs (Intel Xeon).", "Our DFT code, r²SCAN relaxation (10 atoms, 432 k-points, 4 steps): 19 s on 16 vCPUs (Intel Xeon).", "Our DFT code, r²SCAN single point with band energies (10 atoms, 256 k-points, bands at 121 k-points): 19 s on 16 vCPUs (Intel Xeon).", "Our DFT code, r²SCAN single point with density of states (10 atoms, 147 k-points, 1,176-point k-mesh for the density of states): 10 s on 16 vCPUs (AMD EPYC).", "Our DFT code, r²SCAN+SOC single point with density of states (10 atoms, 147 k-points, 1,176-point k-mesh for the density of states): 47 s on 16 vCPUs (Intel Xeon).", "Together these used 72 vCPU-minutes."]}}